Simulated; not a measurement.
{"formula": "YAgSnS3", "space_group": "Pnma", "property": "point defect", "of": {"defect": "S vacancy", "site": ["S", "4c", 0.3926, 0.25, 0.05]}, "method": {"name": "r²SCAN supercell at one k-point, searched from several starting structures in PBEsol, corrected for its size, and set against HSE06's band edges", "program": "VASP 6.6.1, with our DFT code for the band edges and the permittivity, and pydefect 0.10.1 for the correction", "known_error": "Seven anion vacancies' levels were 0.6 eV from measured ones on average; formation energies were 0.5 eV off for Schottky and Frenkel pairs, nearly all in halides, and a like calculation of neutral oxygen vacancies was 0.8 eV off."}, "notes": ["The remaining notes are on the crystal's structure and ground state.", "r²SCAN puts Cu's and Ag's filled d levels too high, so such a compound's gap is typically 0.6 to 1.1 eV too narrow, and can close."], "caution": "Some of these results are doubtful; see the notes after them.", "structure": {"cell": {"a": 11.89, "b": 3.917, "c": 12.426}, "sites": [["Ag", "4c", 0.1962, 0.25, 0.1043], ["Y", "4c", 0.4881, 0.25, 0.8498], ["Sn", "4c", 0.3314, 0.25, 0.4135], ["S", "4c", 0.0153, 0.25, 0.1938], ["S", "4c", 0.252, 0.25, 0.7967], ["S", "4c", 0.3926, 0.25, 0.05]], "relaxed_in": "r²SCAN", "starting_structure": "a calculated one from the Open Quantum Materials Database"}, "values": {"host_band_gap_eV": 1.81, "stable_charges": [2, 0], "further_charges_may_be_stable": true, "transition_levels": [{"charges": "+2/0", "above_valence_band_eV": 1.09, "below_conduction_band_eV": 0.72}], "formation_energy_with_fermi_level_at_valence_band_top_eV": {"+2": 0.45, "0": 2.63}, "formation_energy_with_fermi_level_in_mid_gap_eV": 2.26, "growth_for_these_energies": {"favours_the_defect": "most", "chemical_potentials_from_elements_at_0_K_eV": {"S": -0.51}, "in_equilibrium_with": ["the phases into which the crystal would decompose, in its place", "solid Sn₂S₃ from the Materials Project", "solid SnS from the Materials Project"]}, "opposite_growth": {"chemical_potentials_from_elements_at_0_K_eV": {"S": -0.49}, "in_equilibrium_with": ["the phases into which the crystal would decompose, in its place", "solid Sn₂S₃ from the Materials Project", "solid SnS₂ from the Materials Project"], "adds_to_formation_energy_eV": 0.01}}, "ground_state": {"method": "r²SCAN", "program": "our DFT code", "energy_above_hull_meV_per_atom": 49, "magnetic_order": "none"}, "notes_on_the_results": {"notes": ["Charges from +2 to 0 were calculated, in a supercell of 72 atoms whose images lie 11.8 Å apart. There, at one mean-value k-point, away from Γ, VASP relaxed eight defect structures with PBEsol, and then, with r²SCAN, the best at each charge that the defect held. A relaxation stops, often at its first step in the second functional, once it is predicted to gain under 4 meV more in the first or 8 meV in the second, and that gain is counted. One that runs out of steps may have up to 50 meV left. The size correction (after Kumagai and Oba) uses a static permittivity taken as 13 to 36 by axis. In our DFT code's perturbation theory with r²SCAN a polar vibration is too near zero in frequency to fix the permittivity, and that vibration is taken as real and very soft. Of three sites it is on the one that is lowest at a charge of +2, by 0.09 and 0.13 eV in PBEsol. Its other charges were started only there, and on another site its levels may differ.", "Aligned by the mean electrostatic potential, HSE06's valence-band top lies 0.28 eV below r²SCAN's, and its conduction-band bottom 0.16 eV above r²SCAN's, whose gap is 1.37 eV with the supercell's settings. These values leave out spin–orbit coupling, which hardly changes the ground state's gap. Unless it is said below, a deep level stays put while those edges move, so its depth changes by that edge's shift.", "The level (+2/0) takes more than one electron at once (negative U), and there the charge +1 lies 0.63 eV higher by a hydrogen-like estimate.", "At a charge of +2, one Ag atom nearby moves 1.9 Å, and then has 3 S at 2.55 to 2.79 Å, 1 Sn at 2.62 Å and 1 Ag at 2.99 Å. At a charge of 0, one Ag atom nearby moves 1.8 Å, into the empty site, and then has 3 Y at 3.10 to 3.22 Å, 1 Ag at 3.24 Å, 3 S at 3.29 to 3.75 Å and 2 Sn at 3.31 to 3.33 Å, while one other Ag atom moves 1.2 Å towards the site.", "These energies put the crystal 49 meV per atom above its competing phases of other formulas, so it is taken as level with them, which narrows the chemical potentials' range or fixes them.", "No run was made at a negative charge, since the search stops where PBEsol shows no level of the defect's own for more electrons, so such a state isn't ruled out.", "At a charge of 0 it has in effect become Ag on S's site beside a vacancy of Ag. No barrier to that change was calculated, so a plain vacancy may persist, with other levels. Only the nearest neighbours are listed, so longer bonds may be left out."]}, "run_times": {"this_property": ["Our DFT code, r²SCAN single point (24 atoms, 20 k-points): 13 s on 4 vCPUs (AMD EPYC).", "Our DFT code, HSE06 single point with band energies (24 atoms, 32 k-points, bands at 2 k-points): 3.8 min on 32 vCPUs (AMD EPYC).", "Our DFT code, r²SCAN single point with band energies (24 atoms, 32 k-points, bands at 4 k-points): 23 s on 4 vCPUs (AMD EPYC).", "Our DFT code, r²SCAN DFPT Γ-point phonons, permittivity and Born charges with their ground state (24 atoms, 40 k-points, further k-points of its own for the field's response): 3.5 min on 16 vCPUs (AMD EPYC).", "Our DFT code, r²SCAN DFPT Γ-point phonons with their ground state (24 atoms, 162 k-points): 3.9 min on 16 vCPUs (AMD EPYC).", "pydefect, finite-size charge corrections, 8 runs: 2 to 4 s each on 4 vCPUs (Intel Xeon), summing to 20 s.", "Its runs, timed or not, include those on the perfect crystal, and any on an element, but not those behind its hull of competing phases."]}}